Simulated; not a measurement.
{"formula": "HfCo2Zn", "space_group": "Fm-3m", "property": "relaxed structure and formation energy", "method": {"name": "r²SCAN", "program": "dft", "known_error": "On magnetic metals in our tests, it missed measured formation enthalpies by 0.08 eV per atom and volumes by 2% on average. Its competing phases and elements may have used any of our builds. Put on one zero, their energies agreed within 0.13 meV per atom in nine of ten, but about one magnetic run in fifty ended in another state."}, "notes": ["A learned potential took the relaxation's first steps, and DFT finished it. No distortion of lower symmetry was looked for, except any that an order of spins or orbitals brings, so the crystal may be unstable against one.", "The values with spin–orbit coupling rest on a further run, with no atom moved and the spins started along c. All the others leave it out.", "The hull is built from a list of measured and predicted phases of these elements, in the same method. Most of those were relaxed by a learned potential and then loosely by DFT, which in a few left the potential's cell as it was.", "In our tests the cohesive energies of 22 transition metals missed by 0.4 eV per atom on average, and a compound carries its elements' errors in proportion.", "The states at the Fermi level are averaged over about 0.1 eV.", "The formation energy is relative to hcp Hf, ferromagnetic fcc Co (lower in r²SCAN than its usual form) and hcp Zn.", "Our list of phases has no other structure of this formula, so none was compared.", "The relaxed crystal is itself among the listed phases, one from the Materials Project.", "r²SCAN puts the magnetic metals Cr, Fe and Co too low in energy beside many of their compounds, so one that has been made can seem unstable, most of all where that element is among its competing phases. In our tests, the formation energies of CoSb, Co₂P, Zr₂Co, HfCo₂, FeGe, FeSi and Cr₃Si lay about 0.1 to 0.2 eV per atom above measured ones, but those of Pt's alloys with Cr or Fe (CrPt₃, FePt, FePt₃ and Fe₃Pt) lay about as far below.", "r²SCAN can give a metal moments that are too large, or that the real one lacks, and can choose the wrong order."], "caution": "Some of these results are doubtful; see the notes after them.", "structure": {"cell": {"a": 6.009}, "sites": [["Hf", "4a", 0, 0, 0], ["Co", "8c", 0.25, 0.25, 0.25], ["Zn", "4b", 0.5, 0.5, 0.5]], "relaxed_in": "r²SCAN", "before_relaxation": {"source": "a calculated one from the Open Quantum Materials Database", "space_group": "Fm-3m", "cell": {"a": 5.985}, "sites": [["Hf", "4a", 0, 0, 0], ["Co", "8c", 0.25, 0.25, 0.25], ["Zn", "4b", 0.5, 0.5, 0.5]]}}, "values": {"formation_energy_eV_per_atom": -0.25, "energy_above_hull_meV_per_atom": 0, "cohesive_energy_eV_per_atom": 4.57, "band_gap_eV": 0.0, "states_at_fermi_level_per_eV_per_atom": 0.43, "unenhanced_sommerfeld_coefficient_mJ_per_K2_per_mol_of_atoms": 1.0, "density_g_per_cm3": 11.07, "volume_Å3_per_atom": 13.56, "magnetic_order": "antiferromagnetic", "kind_of_order_is_decided_in_this_method": true, "net_moment_μB_per_formula_unit": 0.0, "formation_energy_with_spin_orbit_eV_per_atom": -0.256, "band_gap_with_spin_orbit_eV": 0.0, "states_at_fermi_level_with_spin_orbit_per_eV_per_atom": 0.4, "dimensions_of_bonding": 3, "is_polar": false, "nearest_neighbours_Å": {"Co–Zn": 2.6, "Hf–Co": 2.6}, "neighbours": {"Hf": "8 Co at 2.60 Å and 6 Zn at 3.00 Å", "Co": "4 Hf at 2.60 Å, 4 Zn at 2.60 Å and 6 Co at 3.00 Å", "Zn": "8 Co at 2.60 Å and 6 Hf at 3.00 Å"}, "lowest_mixture_of_other_formulas": [{"formula": "HfCoZn", "space_group": "Cmcm", "share_of_atoms": 0.536, "formation_energy_eV_per_atom": -0.308, "structure_is_from": "Alexandria"}, {"formula": "Hf6Co23", "space_group": "Fm-3m", "share_of_atoms": 0.345, "formation_energy_eV_per_atom": -0.211, "structure_is_from": "the Materials Project"}, {"formula": "Co2Zn3", "space_group": "P4_132", "share_of_atoms": 0.119, "formation_energy_eV_per_atom": -0.069, "structure_is_from": "our own calculations"}], "energy_above_that_mixture_meV_per_atom": -4}, "notes_on_the_results": {"notes": ["In its magnetic order, a distortion strains the crystal by up to 2.1%, which is averaged out in the structure that is given."]}, "run_times": {"relaxation_and_ground_state": ["The learned potential PET-OMat, first guess at the structure, which DFT may not use (4 atoms): 7 s on 4 vCPUs (Intel Xeon).", "r²SCAN single point, 11 runs: from 5 s (4 atoms, 1,024 k-points, light settings) to 33 s (8 atoms, 768 k-points, spin-polarised) on 4 vCPUs (AMD EPYC), summing to 2.9 min.", "r²SCAN relaxation, 5 runs (4 atoms): from 12 s (9×9×9 k-mesh, spin-polarised, 4 steps) to 15 s (9×9×9 k-mesh, spin-polarised, 5 steps) on 4 vCPUs (AMD EPYC), summing to 69 s.", "r²SCAN relaxation (8 atoms, 392 k-points, spin-polarised, 6 steps): 15 s on 16 vCPUs (AMD EPYC).", "r²SCAN single point with band energies (8 atoms, 768 k-points, bands at 207 k-points, spin-polarised): 20 s on 16 vCPUs (AMD EPYC).", "r²SCAN single point with density of states (8 atoms, 245 k-points, 1,960-point k-mesh for the density of states, spin-polarised): 17 s on 16 vCPUs (AMD EPYC).", "r²SCAN+SOC single point with density of states (8 atoms, 245 k-points, 1,960-point k-mesh for the density of states): 31 s on 16 vCPUs (AMD EPYC).", "Together these used 39 vCPU-minutes."]}}